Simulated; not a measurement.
{"formula": "CaBr2", "space_group": "Pnnm", "property": "refractive index and optical absorption", "method": {"name": "r²SCAN+rVV10 by independent particles, moved to HSE06's gap, without excitons, local fields, phonons or spin–orbit coupling", "program": "dft", "known_error": "In our tests on 54 crystals with direct gaps over 1.2 eV, it missed the refractive index measured below the gap by 3% on average, while Abbe numbers were about a quarter too high, and absorption near the edge was often only half the measured."}, "notes": ["The onsets rest on HSE06's gap, which is too narrow in such halides, and leave out excitons, which lower a real edge and so take back part of that error. In our tests on five, that gap lay from 1.5 eV under the measured edge of absorption to 0.3 above it.", "The remaining notes are on the crystal's structure and ground state.", "A real form can lie above another if it is made at high pressure or temperature. DFT can also misrank two forms, as r²SCAN puts rutile above anatase, and hcp Co above bcc.", "The gap of a halide in r²SCAN+rVV10 is typically 25 to 35% too narrow, by our tests."], "caution": "Some of these results are doubtful; see the notes after them.", "values": {"refractive_index_at_long_wavelengths": 1.76, "electronic_permittivity": 3.11, "refractive_index_at_589_nm": 1.79, "refractive_index_at_589_nm_by_polarisation": {"along a": 1.78, "along b": 1.79, "along c": 1.81}, "birefringence_at_long_wavelengths": 0.022, "birefringence_at_589_nm": 0.023, "abbe_number": 36, "onset_of_direct_absorption_at_1_per_μm_eV": 6.28, "onset_above_band_gap_eV": 0.35, "onset_of_direct_absorption_at_10_per_μm_eV": 6.69, "direct_absorption_at_589_nm_per_μm": 0, "efficiency_of_an_ideal_solar_cell_0.5_μm_thick_by_direct_absorption_percent": 0.0}, "structure": {"cell": {"a": 6.497, "b": 6.896, "c": 4.299}, "sites": [["Ca", "2a", 0, 0, 0], ["Br", "4g", 0.2562, 0.3432, 0]], "relaxed_in": "r²SCAN+rVV10", "starting_structure": "a measured one from the Crystallography Open Database"}, "ground_state": {"method": "r²SCAN+rVV10", "program": "dft", "energy_above_hull_meV_per_atom": 6, "magnetic_order": "none"}, "notes_on_the_results": {"notes": ["Every transition is moved up by 0.84 eV, which makes the least direct gap 5.93 eV, as in HSE06. That is also its band gap.", "The transition across r²SCAN+rVV10's least direct gap, at Γ, is weak: its Kane energy 2|p|²/m is 0.15 eV, as a mean over polarisations (0.00 along a, 0.45 along b and 0.00 along c). The first transition at that point whose mean Kane energy is 1 eV or more lies 0.34 eV higher.", "Direct absorption that is under 1 per μm, but can still matter in a thick piece, begins at the least direct gap of 5.93 eV.", "Some polarisation reaches 1 per μm at 6.24 eV, and at 6.57 eV all of them do, a spread of 0.33 eV. By axis, it is first reached at 6.25 eV along a, 6.24 eV along b and 6.57 eV along c.", "Up to 13 eV, the mean ε₂, smoothed, has peaks of 5.4 at 7.1 eV, 5.3 at 8.0 eV and 5.5 at 9.3 eV.", "Spin–orbit coupling, which is left out, narrows the least direct gap by 0.17 eV, and may move the onsets by as much.", "The remaining notes are on the crystal's structure and ground state.", "The crystal lies 6 meV per atom above another structure of this formula, one from Alexandria in space group R-3m."]}, "run_times": {"this_property": ["HSE06 single point with band energies (6 atoms, 45 k-points, bands at 9 k-points): 12 s on 16 vCPUs (AMD EPYC).", "r²SCAN+rVV10 single point with independent-particle optics, 2 runs (6 atoms, 90 k-points): 9 s (1 k-point for the optics, 29 empty bands) and 54 s (44 empty bands) on 4 vCPUs (AMD EPYC).", "Together these used 7.4 vCPU-minutes."]}}